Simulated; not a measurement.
{"material": "amorphous Mg₀.₆Hf₀.₄O₁.₄ on monolayer WS₂", "family": "amorphous insulators on monolayer channels", "design": {"channel": "WS2", "host": "Mg", "guest": "Hf", "share": 0.4, "nitrogen": 0}, "what": "one cell of amorphous Mg₀.₆Hf₀.₄O₁.₄", "formula": "Hf19Mg28O66", "method": "Quenched from the melt with the learned potential PET-MAD, which also gave the vibrations, and relaxed with its cell in r²SCAN (our DFT code). The gap with vibrations is from one snapshot, so its difference from the gap at rest is noisy. A gap is at Γ. It passes over one filled level for every 20 anions, and up to as many empty ones that are spread over fewer than ten atoms. The optical permittivity is from r²SCAN in VASP.", "check_against_measurements": {"summary": "This method failed its check, against 20 barriers for holes by photoemission on MoS₂ and WS₂ of one or more layers. A change of insulator was 1.31 eV off (root mean square), where 0.5 was allowed and predicting no change gives 1.28. The values were 1.0 eV off, and the worst, one each of TiO₂ and ZnO, 2.5 eV. Three changes of channel on silica were 0.95 eV off, against 0.57. Six conduction edges by internal photoemission were from 0.4 eV too low to 1.4 eV too high. These figures are from before hydrogen was tethered to the anions in the melt. The channel's gap, which the barrier for electrons subtracts, is unchecked, as are the density, the permittivity and the bonds.", "properties": {}}, "caveats": ["By our own rule, a cell is partly crystallised if its cations' strongest Bragg peak is over half a perfect crystal's. Glassy ones have 0.15 to 0.4 of it, and some lie between.", "The hybrid's gaps of these glasses can miss those of real films by about 2 eV either way. Silica's is 9.9 eV against a measured 8.9 (Afanas'ev and Stesmans, 2000)."], "quench_ps": 14.7, "partly_crystallised": false, "density_g_cm3": 6.168, "optical_permittivity_zz": 3.442, "gap_ev": {"r2scan": 4.409, "hse06": 5.404, "dielectric_dependent_pbe0": 6.524, "dielectric_dependent_pbe0_with_vibrations": 6.208}, "cations": {"Hf": {"anions_around": 6.105, "median_bond_angstrom": 2.098}, "Mg": {"anions_around": 4.75, "median_bond_angstrom": 2.04}}, "largest_force_left_ev_angstrom": 0.016, "structure_from_learned_potential": {"lattice_angstrom": [[11.147, 0.0, 0.0], [0.0, 11.147, 0.0], [0.0, 0.0, 11.147]], "sites_fractional": [["O", 0.6084, 0.9224, 0.7377], ["O", 0.3138, 0.7938, 0.8571], ["Mg", 0.2971, 0.621, 0.8038], ["Mg", 0.793, 0.8981, 0.7795], ["Hf", 0.7378, 0.1255, 0.5693], ["O", 0.4939, 0.3657, 0.0448], ["O", 0.2754, 0.4384, 0.1887], ["Mg", 0.3086, 0.1502, 0.7628], ["Hf", 0.2214, 0.5138, 0.0333], ["O", 0.9424, 0.5215, 0.6516], ["Hf", 0.9388, 0.4171, 0.0234], ["O", 0.9876, 0.286, 0.7259], ["O", 0.7143, 0.5863, 0.0626], ["Hf", 0.0462, 0.7189, 0.0462], ["Hf", 0.4691, 0.1972, 0.4625], ["Hf", 0.8373, 0.6234, 0.5453], ["Mg", 0.9396, 0.9565, 0.0823], ["O", 0.1635, 0.1129, 0.8655], ["Hf", 0.3203, 0.4138, 0.5934], ["O", 0.6387, 0.3972, 0.8204], ["O", 0.6556, 0.5671, 0.5477], ["O", 0.3059, 0.2285, 0.5464], ["Mg", 0.3472, 0.0722, 0.2578], ["Mg", 0.669, 0.4181, 0.1274], ["O", 0.8406, 0.4032, 0.1632], ["O", 0.4239, 0.7734, 0.6684], ["O", 0.6493, 0.2273, 0.4133], ["Hf", 0.6665, 0.41, 0.4503], ["O", 0.0404, 0.5462, 0.1197], ["O", 0.3569, 0.9994, 0.6845], ["O", 0.0611, 0.8349, 0.7442], ["O", 0.7793, 0.0136, 0.1318], ["Mg", 0.3053, 0.8271, 0.0489], ["O", 0.1867, 0.6577, 0.6766], ["O", 0.2243, 0.6818, 0.0904], ["Mg", 0.9108, 0.3471, 0.3079], ["Mg", 0.6943, 0.836, 0.394], ["O", 0.8049, 0.7053, 0.3769], ["O", 0.1164, 0.3514, 0.0048], ["O", 0.1154, 0.8919, 0.012], ["O", 0.2009, 0.1124, 0.3563], ["O", 0.4926, 0.3735, 0.523], ["Hf", 0.0236, 0.0949, 0.3267], ["Mg", 0.121, 0.2844, 0.8404], ["O", 0.0824, 0.3333, 0.2837], ["O", 0.7405, 0.1573, 0.768], ["O", 0.8638, 0.1794, 0.304], ["Mg", 0.0062, 0.8973, 0.5657], ["Mg", 0.199, 0.8336, 0.3346], ["Mg", 0.259, 0.0358, 0.5131], ["Mg", 0.179, 0.0599, 0.0327], ["O", 0.632, 0.8126, 0.2269], ["Mg", 0.4736, 0.8782, 0.3112], ["O", 0.8716, 0.0095, 0.6232], ["O", 0.023, 0.9236, 0.3762], ["O", 0.7755, 0.3052, 0.5926], ["O", 0.1576, 0.4353, 0.5104], ["Hf", 0.6286, 0.913, 0.0756], ["Hf", 0.8043, 0.3299, 0.7792], ["O", 0.648, 0.238, 0.1462], ["Hf", 0.5086, 0.807, 0.8366], ["O", 0.8494, 0.4589, 0.4341], ["O", 0.4219, 0.0207, 0.4279], ["Mg", 0.5752, 0.0957, 0.789], ["O", 0.5327, 0.0362, 0.1931], ["O", 0.1292, 0.0143, 0.6312], ["O", 0.8644, 0.27, 0.9458], ["O", 0.9239, 0.7134, 0.9164], ["O", 0.2359, 0.8398, 0.5072], ["Mg", 0.4978, 0.9356, 0.5843], ["O", 0.4526, 0.2079, 0.8658], ["Hf", 0.7039, 0.1155, 0.2649], ["Mg", 0.4416, 0.4001, 0.2285], ["Mg", 0.9697, 0.7558, 0.3425], ["Mg", 0.1746, 0.6451, 0.5036], ["O", 0.8932, 0.986, 0.9074], ["O", 0.8173, 0.7154, 0.7116], ["Hf", 0.4891, 0.6447, 0.5655], ["Mg", 0.0536, 0.9719, 0.8493], ["O", 0.3179, 0.8943, 0.2243], ["Hf", 0.4655, 0.3959, 0.8558], ["O", 0.5388, 0.7946, 0.4641], ["Hf", 0.2421, 0.8523, 0.6884], ["O", 0.58, 0.6484, 0.8231], ["O", 0.7106, 0.0059, 0.4211], ["O", 0.4173, 0.2415, 0.2976], ["Hf", 0.4973, 0.1806, 0.0565], ["Mg", 0.7861, 0.1157, 0.9507], ["O", 0.4709, 0.8624, 0.0075], ["Hf", 0.0123, 0.6582, 0.756], ["O", 0.1198, 0.5901, 0.892], ["O", 0.6967, 0.8177, 0.9354], ["Mg", 0.9801, 0.3752, 0.5648], ["O", 0.9257, 0.783, 0.1639], ["O", 0.6114, 0.0684, 0.9643], ["O", 0.3645, 0.5261, 0.9339], ["O", 0.0518, 0.0899, 0.1498], ["Mg", 0.1335, 0.508, 0.2799], ["O", 0.4199, 0.5191, 0.7057], ["O", 0.3137, 0.1506, 0.0976], ["O", 0.3502, 0.5755, 0.4859], ["Mg", 0.0061, 0.1339, 0.6407], ["Mg", 0.7606, 0.6851, 0.2009], ["Hf", 0.7447, 0.6397, 0.8959], ["O", 0.1255, 0.6721, 0.3365], ["O", 0.0138, 0.2115, 0.4842], ["O", 0.5997, 0.4561, 0.2916], ["Mg", 0.1883, 0.2737, 0.1574], ["O", 0.9872, 0.7243, 0.5329], ["O", 0.8622, 0.4911, 0.8757], ["O", 0.2813, 0.3381, 0.7621], ["O", 0.5632, 0.1149, 0.6071], ["Mg", 0.1704, 0.2753, 0.4287]]}, "structure_after_r2scan": {"lattice_angstrom": [[11.169, 0.016, -0.122], [0.016, 11.224, 0.089], [-0.122, 0.089, 11.015]], "sites_fractional": [["O", 0.6076, 0.9255, 0.7403], ["O", 0.3122, 0.7925, 0.8568], ["Mg", 0.292, 0.6208, 0.8055], ["Mg", 0.7884, 0.8957, 0.785], ["Hf", 0.7386, 0.1272, 0.5742], ["O", 0.4895, 0.3615, 0.0479], ["O", 0.278, 0.4397, 0.197], ["Mg", 0.305, 0.1513, 0.761], ["Hf", 0.2221, 0.5163, 0.0385], ["O", 0.9535, 0.5237, 0.6465], ["Hf", 0.9436, 0.4111, 0.0268], ["O", 0.9815, 0.287, 0.7318], ["O", 0.7012, 0.585, 0.0547], ["Hf", 0.0445, 0.7164, 0.0478], ["Hf", 0.4707, 0.1971, 0.4586], ["Hf", 0.839, 0.6221, 0.5433], ["Mg", 0.9357, 0.9491, 0.0893], ["O", 0.1537, 0.1128, 0.8576], ["Hf", 0.3295, 0.4175, 0.5851], ["O", 0.6345, 0.3976, 0.828], ["O", 0.6612, 0.5618, 0.5494], ["O", 0.3093, 0.2307, 0.5403], ["Mg", 0.3494, 0.0675, 0.2557], ["Mg", 0.6687, 0.4145, 0.119], ["O", 0.8399, 0.411, 0.162], ["O", 0.4206, 0.7822, 0.6678], ["O", 0.6519, 0.2275, 0.4137], ["Hf", 0.667, 0.4106, 0.4482], ["O", 0.0432, 0.5441, 0.1192], ["O", 0.3584, 0.0029, 0.6873], ["O", 0.0612, 0.8398, 0.7433], ["O", 0.7773, 0.0067, 0.1394], ["Mg", 0.3022, 0.8282, 0.0473], ["O", 0.1867, 0.6638, 0.6716], ["O", 0.2246, 0.6827, 0.0924], ["Mg", 0.9099, 0.3472, 0.3073], ["Mg", 0.6972, 0.8356, 0.3951], ["O", 0.8033, 0.7008, 0.3735], ["O", 0.1237, 0.3514, 0.0053], ["O", 0.1131, 0.8911, 0.0142], ["O", 0.2021, 0.1188, 0.3495], ["O", 0.4952, 0.3718, 0.5177], ["Hf", 0.024, 0.0992, 0.3225], ["Mg", 0.1235, 0.2894, 0.8392], ["O", 0.0792, 0.3282, 0.2766], ["O", 0.7359, 0.1565, 0.7736], ["O", 0.8633, 0.1809, 0.3035], ["Mg", 0.0016, 0.9045, 0.5639], ["Mg", 0.1924, 0.8386, 0.3293], ["Mg", 0.2623, 0.0384, 0.5077], ["Mg", 0.171, 0.0633, 0.0311], ["O", 0.6257, 0.8062, 0.2294], ["Mg", 0.4702, 0.8693, 0.3186], ["O", 0.8752, 0.0157, 0.6316], ["O", 0.0213, 0.9271, 0.3701], ["O", 0.7753, 0.3074, 0.5976], ["O", 0.178, 0.4466, 0.4825], ["Hf", 0.6262, 0.9091, 0.078], ["Hf", 0.7993, 0.3256, 0.7886], ["O", 0.6538, 0.2342, 0.14], ["Hf", 0.5067, 0.8101, 0.8356], ["O", 0.8493, 0.4558, 0.4329], ["O", 0.4232, 0.0209, 0.427], ["Mg", 0.5706, 0.0956, 0.7902], ["O", 0.5342, 0.034, 0.1952], ["O", 0.132, 0.0154, 0.6196], ["O", 0.8649, 0.2644, 0.9546], ["O", 0.9213, 0.7085, 0.914], ["O", 0.2407, 0.8426, 0.5017], ["Mg", 0.4987, 0.9375, 0.5845], ["O", 0.4494, 0.2061, 0.8672], ["Hf", 0.7044, 0.1137, 0.267], ["Mg", 0.446, 0.4012, 0.2261], ["Mg", 0.9676, 0.7564, 0.3443], ["Mg", 0.1995, 0.6525, 0.498], ["O", 0.8859, 0.9804, 0.9137], ["O", 0.8166, 0.7125, 0.7088], ["Hf", 0.5045, 0.6482, 0.5894], ["Mg", 0.0447, 0.9674, 0.8547], ["O", 0.3174, 0.8933, 0.2245], ["Hf", 0.4599, 0.3925, 0.8595], ["O", 0.5489, 0.7954, 0.4752], ["Hf", 0.2415, 0.8574, 0.686], ["O", 0.5855, 0.6581, 0.7904], ["O", 0.7143, 0.0049, 0.4264], ["O", 0.426, 0.2372, 0.2858], ["Hf", 0.496, 0.1768, 0.0602], ["Mg", 0.7834, 0.1121, 0.9605], ["O", 0.4676, 0.8655, 0.007], ["Hf", 0.0148, 0.6634, 0.7497], ["O", 0.1219, 0.5925, 0.8894], ["O", 0.6905, 0.8102, 0.9373], ["Mg", 0.956, 0.3689, 0.5685], ["O", 0.9237, 0.7779, 0.1628], ["O", 0.6086, 0.0652, 0.9671], ["O", 0.3638, 0.5248, 0.9376], ["O", 0.0434, 0.086, 0.1461], ["Mg", 0.1379, 0.5045, 0.2946], ["O", 0.4191, 0.5167, 0.7116], ["O", 0.3108, 0.1466, 0.0938], ["O", 0.3699, 0.5844, 0.4937], ["Mg", 0.0139, 0.1363, 0.6476], ["Mg", 0.7498, 0.6733, 0.2012], ["Hf", 0.7439, 0.6367, 0.889], ["O", 0.1244, 0.6753, 0.3365], ["O", 0.0137, 0.2175, 0.4879], ["O", 0.6046, 0.4567, 0.2855], ["Mg", 0.2007, 0.2757, 0.1628], ["O", 0.9781, 0.7351, 0.5349], ["O", 0.8598, 0.4854, 0.8798], ["O", 0.2806, 0.3372, 0.7559], ["O", 0.5638, 0.1165, 0.606], ["Mg", 0.1672, 0.278, 0.4302]]}, "run_times": ["r²SCAN and HSE06 on the channel in our DFT code, 2 runs (3 to 12 atoms): 22 to 28 s each on 16 vCPUs (AMD EPYC, Intel Xeon).", "melt, quench and vibrations of the glass with PET-MAD, 6 runs (113 atoms): 3,678 to 3,972 s each on 4 vCPUs (AMD EPYC).", "r²SCAN relaxation of the glass in our DFT code, 6 runs (113 atoms): 161 to 482 s each on 16 vCPUs (AMD EPYC, Intel Xeon).", "levels of the glass in our DFT code, once with HSE06 and twice with dielectric-dependent PBE0, 6 runs (113 atoms): 420 to 601 s each on 16 vCPUs (AMD EPYC).", "melt and quench of the film with PET-MAD, 16 runs (137 atoms): 1,039 to 3,076 s each on 4 vCPUs (AMD EPYC, Intel Xeon).", "relaxation of the sheet on the film with PET-MAD and D3, 16 runs (173 atoms): 368 to 714 s each on 4 vCPUs (AMD EPYC).", "r²SCAN+rVV10 relaxation of the stack in our DFT code, 16 runs (173 atoms): 63 to 278 s each on 16 vCPUs (AMD EPYC, Intel Xeon)."]}